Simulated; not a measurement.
{"series": "The resistance of the (314) twin boundary in C11b conductors", "what_changes": "the conductor, and with it any crystal structure and the boundary's lowest form, such as which element lies on its plane", "about": "These values are gathered from the members' own records, and the series may have further members that aren't given here. A pair of members is compared in the methods that have both. The methods disagree on it if two put it in opposite orders, each by more than any stated margin, and it's otherwise too close to tell if one is within that margin. Signs are counted likewise. A percentage is null where the mean size is within the margin. Agreement between methods doesn't show that they're right.", "quantities": [{"quantity": "the specific resistance at 300 K, in fΩ m²", "methods_and_checks": [{"for": ["MoSi2 (C11b)"], "about": "Landauer transmission from plane-wave DFT, in r²SCAN, PBEsol and LAK (the meta-GGA of Lebeda, Aschebrock and Kümmel), across one flat, ordered boundary that r²SCAN relaxed from potentials' proposals. The resistance leaves out the perfect crystals' ballistic one. We found no usable measurement of the resistance of a boundary or fault in such a compound. On elemental metals' clean boundaries this method missed its lab check, as in earlier studies, since real polycrystals resisted up to several times as much."}, {"for": ["WSi2 (C11b)"], "about": "Landauer transmission from plane-wave DFT, in r²SCAN, PBEsol, LAK (the meta-GGA of Lebeda, Aschebrock and Kümmel) and PBEsol+SOC (with spin–orbit coupling), across one flat, ordered boundary that r²SCAN relaxed from potentials' proposals. The resistance leaves out the perfect crystals' ballistic one. We found no usable measurement of the resistance of a boundary or fault in such a compound. On elemental metals' clean boundaries this method missed its lab check, as in earlier studies, since real polycrystals resisted up to several times as much."}], "members": [{"member": "MoSi2 (C11b)", "note": "In r²SCAN, PBEsol and LAK: a crystal has few channels. In the transmission's longer slab r²SCAN leaves a force of 0.17 eV/Å on a relaxed atom.", "r²SCAN": 13.1, "PBEsol": 11.8, "LAK": 14.8}, {"member": "WSi2 (C11b)", "note": "In r²SCAN, PBEsol and PBEsol+SOC: the program didn't reach its target for the k-points. In r²SCAN, PBEsol, LAK and PBEsol+SOC: a crystal has few channels. In the transmission's longer slab r²SCAN leaves a force of 0.21 eV/Å on a relaxed atom.", "r²SCAN": 7.86, "PBEsol": 7.84, "LAK": 7.94, "PBEsol+SOC": 9.04}], "agreement": {"margin": 0.02, "all methods": {"on_each_member's_sign": {"agree": 2, "disagree": 0}, "on_each_pair's_order": {"agree": 1, "disagree": 0}}, "PBEsol against r²SCAN": {"on_each_member's_sign": {"agree": 2, "disagree": 0}, "on_each_pair's_order": {"agree": 1, "disagree": 0}, "mean_difference": -0.66, "mean_absolute_difference_as_percent_of_the_mean_size": 6.3, "mean_absolute_difference_in_changes_between_members_as_percent_of_their_mean_size": 24.4}, "LAK against r²SCAN": {"on_each_member's_sign": {"agree": 2, "disagree": 0}, "on_each_pair's_order": {"agree": 1, "disagree": 0}, "mean_difference": 0.89, "mean_absolute_difference_as_percent_of_the_mean_size": 8.5, "mean_absolute_difference_in_changes_between_members_as_percent_of_their_mean_size": 30.9}}}]}